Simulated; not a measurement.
{"formula": "Ca4ZnIn3", "space_group": "P4/mmm", "property": "orbital make-up of the electronic states", "method": {"name": "r²SCAN, with Löwdin's projections of the states", "program": "our DFT code", "known_error": "In our tests on 61 crystals, our DFT code and VASP agreed within 0.05 eV on a centre and 1 point on a share nine times in ten, but another choice of orbitals often changes a share by 10 to 60% of itself, and typically moves a centre by 0.1 eV, or by 0.3 for an early metal's d and 0.7 for a metal's p."}, "notes": ["Our DFT code projects the states on free atoms' orbitals, made orthogonal by Löwdin's method, and our own script averages over energy, so counts and shares are approximate.", "A shell's centre is the mean energy of the middle 80% of its filled states, over all its element's atoms, and its marks are the means around their 10% and 90% points. Its count includes its share of the bonds, so a formally empty shell has one too.", "In our tests against measurement (in arXiv:1505.05245 and arXiv:2007.11150), r²SCAN put the d states of Zn and Cd 1.6 to 3.2 eV too high.", "Energies are from the Fermi level, and states are counted down to −17 eV. A shell may have gaps between its marks, so its centre is a mean and needn't be a level. Weight in a distant band can pull a mark far out, and the centre too.", "Densities of states are of both spins, and are converged to about 5%, except beside narrow peaks and in dips. Those at the Fermi level are averaged over about 0.1 eV, so beside a steep edge they take in its tail.", "The rest of the states lies in shells that aren't named, such as most elements' outer s, or in no orbital, as between the atoms. Most metals' empty p shells aren't projected on, so their neighbours' counts and shares take in part of that weight.", "The empty d shell of Ca is projected on for the shares, and not for the counts.", "The d shell of Ca is wide enough to take in part of the neighbours' states, so its weight at the Fermi level can be too high.", "These states are calculated without spin–orbit coupling, which would split In 5p."], "values": {"filled_shells": {"Zn 3d": {"electrons_per_atom": 10.0, "centre_eV": -7.15, "lower_mark_eV": -7.2, "upper_mark_eV": -7.1}, "In 5s": {"electrons_per_atom": 1.6, "centre_eV": -5.24, "lower_mark_eV": -6.7, "upper_mark_eV": -2.4}, "In 5p": {"electrons_per_atom": 2.8, "centre_eV": -1.53, "lower_mark_eV": -4.3, "upper_mark_eV": -0.4}}, "states_at_the_fermi_level_per_eV_per_atom": 0.42, "mean_states_per_eV_per_atom_in_ranges_from_the_fermi_level": {"−1.5 to 0 eV": 0.62, "−0.3 to 0 eV": 0.52, "0 to 0.3 eV": 0.4, "0 to 1.5 eV": 0.45}, "shares_at_the_fermi_level_percent": {"In 5p": 41, "Ca 3d": 41, "In 5s": 4, "the rest": 14}, "states_at_the_fermi_level_per_eV_per_atom_of_its_element": {"Ca 3d": 0.34, "Zn 3d": 0.005, "In 5s": 0.043, "In 5p": 0.46}}, "structure": {"cell": {"a": 3.74, "c": 15.622}, "sites": [["Ca", "2g", 0, 0, 0.115], ["Ca", "2g", 0, 0, 0.373], ["Zn", "1c", 0.5, 0.5, 0], ["In", "1d", 0.5, 0.5, 0.5], ["In", "2h", 0.5, 0.5, 0.2438]], "relaxed_in": "r²SCAN", "starting_structure": "a calculated one from the Alexandria database"}, "ground_state": {"method": "r²SCAN", "program": "our DFT code", "energy_above_hull_meV_per_atom": 21, "magnetic_order": "none"}, "repeats": [{"of": "the analysis of the shells", "report": ["Our own script projected VASP's r²SCAN states of our DFT code's structure on free atoms' orbitals, made orthogonal by Löwdin's method, so counts and shares are approximate.", "Filled states per atom, of the shells that this analysis covers, with their centre, and in brackets their mean energies around the 10% and the 90% mark: Zn 3d, 10.0 electrons at −7.15 eV (−7.20 to −7.09); In 5s, 1.6 electrons at −5.22 eV (−6.69 to −2.31); In 5p, 2.8 electrons at −1.53 eV (−4.37 to −0.35).", "Energies are from the Fermi level, and states are counted down to −17 eV. A shell may have gaps between its marks, and a little weight in a distant band can pull either one far out."]}, {"of": "the analysis of the Fermi level", "report": ["Our own script projected VASP's r²SCAN states of our DFT code's structure on free atoms' orbitals, made orthogonal by Löwdin's method, so counts and shares are approximate.", "States at the Fermi level, per eV and per atom of each element: Ca 3d 0.362, Zn 3d 0.005, In 5s 0.046 and In 5p 0.483. So the states there are 41% Ca 3d, 4% In 5s, 41% In 5p and 14% in other orbitals. The d shell of Ca is wide enough to take in part of its neighbours' states, so its share can be too high.", "All the states, of both spins, per eV and atom: 0.443 at the Fermi level. Below it they average 0.522 over 0.3 eV and 0.619 over 1.5 eV, and above it 0.404 and 0.453.", "Within 1.5 eV of the Fermi level, and averaged over about 0.1 eV, that density is highest (0.76) at −1.25 eV. It is lowest (0.39) at +0.10 eV."]}], "notes_on_the_results": {"notes": ["Within 1.5 eV of the Fermi level the density of states, per eV and atom and averaged over about 0.1 eV, is highest (0.76) at −1.25 eV. Within 1.5 eV of the Fermi level it is lowest (0.39) at +0.10 eV."]}, "run_times": {"this_property": ["Our DFT code, r²SCAN single point with density of states, 2 runs (8 atoms, 300 k-points, 1,620-point k-mesh for the density of states): 14 to 17 s each on 16 vCPUs (AMD EPYC).", "Of these, the runs added for the analysis of the shells (methods run: r²SCAN) used 3.7 vCPU-minutes.", "Of these, the runs added for the analysis of the Fermi level (methods run: r²SCAN) used 4.5 vCPU-minutes.", "A calculation may also rest on runs that weren't added for it."]}}